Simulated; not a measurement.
{"formula": "RbCrSn2Cl8", "space_group": "P-1", "property": "Mössbauer parameters", "of": {"nucleus": "119Sn"}, "method": {"name": "r²SCAN+rVV10", "program": "dft", "known_error": "In our tests its isomer shifts missed 27 measured ones by 0.12 mm/s on average, and its splittings were typically a quarter off, and too large for tin(II)."}, "notes": ["The parameters are for atoms at rest. Velocities are for the γ ray of 23.87 keV. They are calculated without the U, on the structure and in the magnetic order that r²SCAN+U+rVV10 gave. The splitting has the sign of eQVzz, for the excited level's tabulated quadrupole moment Q of −132 mb (Stone, IAEA, INDC(NDS)-0833, 2021).", "The hyperfine field rests on the calculated magnetic order, leaves out its orbital and dipolar parts, and isn't given as a value. At Sb in Pd₂MnSb it was 15% too large (Phys. Rev. C 13, OSTI 7362589).", "The isomer shift is against CaSnO₃ or SnO₂, from the density at the nucleus by a straight line that is fitted to the measured shifts of 27 sites. How well it ranks similar crystals hasn't been tested.", "Spin–orbit coupling is left out, which can move the gradients at and beside Sn. In our tests it moved some heavy elements' by next to nothing, and Bi's in Bi₂Se₃ by over half.", "The gradients are those of the magnetic state, whose order, uneven filling of the orbitals or slight distortion can give a site a gradient or an asymmetry that the structure's symmetry forbids.", "The remaining notes are on the crystal's structure and ground state.", "In our tests on five chlorides and bromides, the gap in r²SCAN with a U was up to 1.5 eV too narrow.", "r²SCAN+U+rVV10 can choose the wrong magnetic order, or give one to a crystal that really has none."], "values": {"sites": {"Sn": {"isomer_shift_mm_per_s": 4.06, "quadrupole_splitting_mm_per_s": 0.96, "Vzz_1e21_V_per_m2": -11.5, "asymmetry": 0.23, "Vzz_axis": "at 13° to its shortest bond (to Cl)", "contact_hyperfine_field_T": null}}}, "structure": {"cell": {"a": 6.726, "b": 6.428, "c": 8.126, "alpha": 71.44, "beta": 88.44, "gamma": 88.95}, "sites": [["Rb", "1a", 0, 0, 0], ["Cr", "1g", 0, 0.5, 0.5], ["Sn", "2i", 0.4565, 0.4677, 0.2658], ["Cl", "2i", 0.0522, 0.3969, 0.2442], ["Cl", "2i", 0.2415, 0.7724, 0.3865], ["Cl", "2i", 0.2469, 0.2482, 0.6406], ["Cl", "2i", 0.4456, 0.7681, 0.9706]], "relaxed_in": "r²SCAN+U+rVV10 (U = 1 eV on Cr)", "starting_structure": "a calculated one from the Alexandria database"}, "ground_state": {"method": "r²SCAN+U+rVV10", "program": "dft", "energy_above_hull_meV_per_atom": 23, "magnetic_order": "antiferromagnetic"}, "notes_on_the_results": {"notes": ["At Sn the calculation gives a contact hyperfine field of size 1.9 T.", "By Löwdin's projections, Sn's valence shell holds 1.92 s and 1.36 p electrons, of which the p orbital along the axis of Vzz holds 0.51 electrons, and the two across it 0.42 each on average. These counts move charge from anions to cations, so they compare only between sites with like neighbours, and to about 0.03 electron. In our tests an imbalance of under 0.2 electron followed the gradient poorly. In a few test crystals an s electron was worth about +3.6 mm/s of shift, and a p electron −0.4."]}, "run_times": {"this_property": ["r²SCAN+rVV10 single point, 2 runs (24 atoms, spin-polarised): 18 s (18 k-points) and 59 s (72 k-points) on 16 vCPUs (Intel Xeon).", "r²SCAN+rVV10 single point with electric field gradients (24 atoms, 72 k-points, spin-polarised): 54 s on 16 vCPUs (Intel Xeon).", "r²SCAN+rVV10 single point (24 atoms, 72 k-points, spin-polarised): 68 s on 16 vCPUs (Intel Xeon).", "Together these used 53 vCPU-minutes."]}}